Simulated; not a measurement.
{"formula": "HoPt2Si", "space_group": "Pnma", "property": "electric field gradients and quadrupole couplings", "method": {"name": "r²SCAN", "program": "our DFT code", "known_error": "These runs use's own PAW data, which differ from the ground state's."}, "notes": ["The gradients are for atoms at rest. Vzz is the tensor's principal value of largest size.", "Spin–orbit coupling is left out, which can move the gradients at and beside Pt. In our tests it moved some heavy elements' by next to nothing, and Bi's in Bi₂Se₃ by over half.", "We haven't compared a gradient at Pt with measurement, so the known error doesn't cover it.", "In our tests on five metals of lanthanides with 4f in the core, each relaxed in both codes, our DFT code's and VASP's gradients at atoms other than the lanthanide and Pt differed by up to a quarter, and small ones and their asymmetries by more.", "The remaining notes are on the crystal's structure and ground state.", "Ho is calculated as trivalent, with its 4f electrons held in the core, so their moment and levels are left out. Its PAW file is pslibrary's, regenerated with an added f projector that was set by agreement with VASP.", "The ground state's values with spin–orbit coupling are our DFT code's without it, plus the changes that VASP finds in r²SCAN, since our DFT code can't add it with our PAW files that hold 4f electrons in the core."], "caution": "Some of these results are doubtful; see the notes after them.", "values": {"sites": {"Ho": {"Vzz_1e21_V_per_m2": null}, "Pt": {"Vzz_1e21_V_per_m2": -16.9, "asymmetry": 0.41, "Vzz_axis": "towards a neighbouring Pt"}, "Si": {"Vzz_1e21_V_per_m2": 1.85, "asymmetry": 0.29}}}, "structure": {"cell": {"a": 7.257, "b": 6.917, "c": 5.489}, "sites": [["Ho", "4c", 0.0262, 0.25, 0.1376], ["Pt", "8d", 0.1815, 0.0507, 0.5908], ["Si", "4c", 0.3792, 0.25, 0.8632]], "relaxed_in": "r²SCAN", "starting_structure": "a calculated one from the Materials Project"}, "ground_state": {"method": "r²SCAN", "program": "our DFT code", "energy_above_hull_meV_per_atom": 0, "magnetic_order_without_4f_moments": "none"}, "notes_on_the_results": {"notes": ["In 10²¹ V/m², Vzz comes out as −9.75 (asymmetry 0.01) at Ho. That isn't given as a value, since the 4f electrons are frozen as a round shell, which leaves out their own gradient.", "By Löwdin's projections in our DFT code, Pt's d orbitals hold 8.99 electrons, and dxy + dx²−y² − (dxz + dyz)/2 − dz² is +0.10, with z along the axis of Vzz. These counts move charge from anions to cations, so they compare only between sites with like neighbours, and to about 0.03 electron. A positive imbalance makes Vzz more positive, but uneven p orbitals, which aren't counted, often outweigh it.", "The gradient at Pt is what is left of large parts that cancel.", "At Si, a coarser mesh of k-points may change the gradient by up to a quarter, or by 0.04 × 10²¹ V/m² where it is small."]}, "run_times": {"this_property": ["Our DFT code, r²SCAN single point with electric field gradients (16 atoms, 756 k-points): 91 s on 4 vCPUs (Intel Xeon).", "Our DFT code, r²SCAN single point with electric field gradients on a coarser k-mesh as a check (16 atoms, 336 k-points): 78 s on 4 vCPUs (Intel Xeon).", "Our DFT code, r²SCAN single point (16 atoms, 336 k-points): 24 s on 16 vCPUs (AMD EPYC).", "Together these used 18 vCPU-minutes."]}}